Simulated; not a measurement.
{"material": "amorphous InGaZnO₄", "defect": "Re in place of In", "method": "These results are calculated by density functional theory, in the hybrid HSE06 unless a key names another functional. The film is modelled by 6 periodic cells, with no surface, which were chosen from 8 for a low energy and a wide gap. First the learned potential PET-MAD-S 1.6 quenched them from the melt at about 60 K/ps, with springs to keep hot anions from pairing. r²SCAN then aged each by keeping whichever of over 100 local disturbances lowered it, and r²SCAN+rVV10 relaxed it to zero stress. Plain r²SCAN then relaxed its atoms once more. Each site is a random In atom of a cell. The film only relaxes about the defect, and isn't melted or annealed with it, so an impurity that was there during growth may be bonded otherwise. Our plane-wave PAW DFT code relaxed each charge at fixed volume and spin, first in r²SCAN (500 eV) from distorted starts and from the neighbouring charges' structures, and then in HSE06 (450 eV) from the best of those, at the k-point (¼, ¼, ¼), with Γ too for the band edges. Spin–orbit coupling and zero-point motion are left out. Charged cells have Kumagai and Oba's correction, and vertical levels that of Gake et al., both in our own code, with the film's dielectric constants from perturbation theory in r²SCAN, at Γ in one to three of its cells.", "known_error": "In our tests, mostly on vacancies, H and main-group guests in oxides and nitrides, a site's thermodynamic level in HSE06 moved by 0.05 eV in VASP at the same structures (root mean square), by 0.2 in a cell four times as large, and by 0.2 with 60% more starts, which moved a mean of six sites by 0.1. Most hardly moved, and a few by 1 eV or more. Those starts moved HSE06's vertical levels by 0.4 eV, and formation energies in both HSE06 and r²SCAN by 0.2, apart from two sites in Si₃N₄. Where we compared them, HSE06's gaps of such cells lay from about 1.5 eV under measured ones (SiO₂ and AlN) to about 1 over (Nb₂O₅), so whether a level near an edge is in a real film's gap isn't settled.", "check_against_measurements": "In HSE06, eleven vertical levels in amorphous oxides were 0.9 eV from measured absorption, photoemission and detrapping energies (root mean square), which misses our bar of 0.6, though an absorption also has the attraction that these leave out. The error in a change was 1.2 eV, against 2.1 for predicting none. HSE06's thermodynamic levels in two silicate glasses failed against redox potentials in melts: under 80% of pairs were in order, and changes were worse than predicting none. A melt compensates each charge and these cells don't, and the errors follow the defect's charge, by about 1 eV for each unit.", "definitions": "A level is the Fermi level at which two relaxed charges are equal in energy, whatever barrier lies between them. A vertical level keeps the atoms of its first charge, and has no attraction between electron and hole. Each method's edges are its own highest filled and lowest empty levels of the same cell with nothing added. They can be tail states, and they and the film's own traps can lie on the miscoordinated atoms that a fast quench leaves. U is the level at which a charge gains an electron less that at which it loses one. It is given only at sites where every carrier is on or beside the defect, and the spin on the Re changes in both steps with no bond between anions made or broken, so its mean needn't be the difference of the mean levels. A carrier counts as spread if under about half of it lies in a sphere of 15 atoms' volume. So small a cell can't hold a shallow, hydrogen-like state. A state with no unpaired electron is spin-restricted. Each method has its own state of each charge, which is the lowest that it found, except that one with a spread carrier has to be 0.7 eV lower to count, and one with a carrier trapped elsewhere 0.5 eV. Charges that weren't tried can be lower, as the film itself can trap further carriers. A bond is any contact within 0.45 Å of the covalent radii's sum that no third atom bridges at over 80°. Formation energies have the Fermi level at the method's own valence edge, and exchange atoms with hcp Re and tetragonal In. They leave out what the glass itself gained, where undoing the defect shows a gain. If the Re held all the change, its formal valence would be the charge plus 3. An atom's spin or share is that in its Voronoi cell.", "charges_tried": ["+3", "+2", "+1", "0", "−1"], "charges_left_out_as_too_large_for_the_cell": ["+4"], "site": "3 of 6", "place_angstrom": [3.47, 1.12, 1.37], "bonds_of_the_In_that_was_there_in_r2scan": "O at 2.07, O at 2.11, O at 2.13, O at 2.22, O at 2.27 Å", "the_host_cells_atoms_by_number_of_bonds_in_r2scan": {"Ga": {"4": 9, "5": 6}, "In": {"5": 5, "6": 10}, "O": {"3": 24, "4": 36}, "Zn": {"4": 10, "5": 5}}, "structure_before_relaxing_made_from_the_r2scan_host": {"lattice_angstrom": [[11.193, -0.262, -0.136], [-0.263, 10.803, -0.078], [-0.131, -0.079, 10.673]], "positions_angstrom": {"Ga1": [0.13, 7.38, 0.63], "Ga2": [2.57, 9.74, 6.59], "Ga3": [3.86, 1.04, 4.49], "Ga4": [5.54, 6.13, 0.78], "Ga5": [6.96, 1.76, 7.5], "Ga6": [9.32, 9.32, 11.38], "Ga7": [7.17, 3.53, 2.09], "Ga8": [4.3, 9.15, 3.38], "Ga9": [9.48, 0.46, 6.67], "Ga10": [1.56, 3.1, 3.45], "Ga11": [9.74, 8.74, 3.86], "Ga12": [3.21, 8.13, 0.65], "Ga13": [6.94, 7.1, 3.56], "Ga14": [5.36, 2.3, 10.32], "Ga15": [8.97, 8.47, 6.85], "In16": [2.09, 1.77, 6.79], "In17": [7.76, 2.2, 4.61], "In18": [4.68, 3.79, 7.03], "In19": [1.55, 6.71, 3.29], "In20": [4.29, 6.9, 5.77], "In21": [10.52, 3.91, 1.05], "In22": [4.56, 4.21, 3.6], "In23": [0.8, 10.43, 9.0], "In24": [10.08, 5.67, 8.34], "In25": [7.38, 5.16, 6.05], "In26": [1.71, 4.87, 6.41], "In27": [4.36, 10.01, 8.98], "In28": [6.05, 9.75, 5.97], "In29": [10.47, 2.58, 8.89], "O30": [6.67, 5.79, 10.16], "O31": [5.87, 8.57, 9.52], "O32": [6.16, 5.68, 4.44], "O33": [0.9, 1.2, 2.87], "O34": [2.98, 0.22, 8.07], "O35": [9.38, 7.53, 10.98], "O36": [10.04, 7.03, 6.79], "O37": [8.85, 4.21, 4.88], "O38": [2.71, 8.86, 9.72], "O39": [5.22, -0.16, 4.45], "O40": [5.42, 5.82, 7.2], "O41": [2.51, 4.77, 2.8], "O42": [8.6, 4.72, 1.95], "O43": [3.66, 4.84, 5.39], "O44": [9.15, 9.92, 8.02], "O45": [8.77, 7.16, 3.83], "O46": [5.62, 4.69, 1.85], "O47": [3.22, 7.77, 4.12], "O48": [0.42, 6.83, 9.6], "O49": [-0.2, 3.56, 3.12], "O50": [3.35, 2.34, 3.22], "O51": [8.77, 1.85, 7.92], "O52": [-0.13, 6.12, 1.99], "O53": [9.45, 4.27, 9.84], "O54": [0.45, 5.91, 4.91], "O55": [8.03, 5.49, 7.95], "O56": [7.86, 10.2, 0.2], "O57": [9.86, 1.55, 5.19], "O58": [4.2, 8.91, 6.79], "O59": [9.37, 9.59, 5.44], "O60": [5.9, 2.95, 8.68], "O61": [3.92, 3.08, 0.32], "O62": [7.15, 2.77, 0.35], "O63": [11.04, 4.04, 7.35], "O64": [5.83, 8.32, 4.36], "O65": [7.58, 0.6, 5.98], "O66": [0.3, 1.29, 7.91], "O67": [6.65, 3.17, 6.26], "O68": [9.58, 9.92, 2.47], "O69": [3.78, 6.37, 0.36], "O70": [10.19, 1.86, 0.18], "O71": [6.25, 0.13, 8.1], "O72": [2.97, 10.47, 2.74], "O73": [1.63, 8.0, 1.54], "O74": [8.46, 1.89, 2.61], "O75": [1.28, 3.08, 5.32], "O76": [-0.26, 9.97, 10.75], "O77": [1.03, 9.05, 7.35], "O78": [1.89, 1.07, 10.51], "O79": [2.33, 6.77, 6.89], "O80": [4.07, 2.02, 6.03], "O81": [2.71, 3.54, 7.93], "O82": [0.37, 8.59, 4.12], "O83": [4.63, 8.82, 1.57], "O84": [7.16, 8.22, 7.02], "O85": [6.14, 2.79, 3.45], "O86": [6.78, 7.31, 1.72], "O87": [5.08, 0.62, 0.07], "O88": [1.14, 3.99, 0.0], "O89": [2.34, 0.1, 5.33], "Zn90": [9.83, 5.36, 3.58], "Zn91": [2.28, 2.82, 9.67], "Zn92": [7.39, 9.79, 8.87], "Zn93": [10.49, 3.36, 5.53], "Zn94": [0.44, 1.03, 1.0], "Zn95": [2.74, 4.76, 0.84], "Zn96": [8.29, 6.26, 0.84], "Zn97": [6.44, 6.92, 8.48], "Zn98": [6.34, 9.05, 0.74], "Zn99": [7.48, 4.16, 9.4], "Zn100": [1.2, 10.24, 3.52], "Zn101": [8.39, 1.27, 0.77], "Zn102": [10.22, 1.29, 3.25], "Zn103": [0.48, 7.66, 5.94], "Zn104": [1.86, 7.53, 8.55], "Re105": [3.47, 1.12, 1.37]}}, "gap_in_hse06_ev": 2.7, "gap_in_r2scan_ev": 1.5, "levels": [{"charges": "+3/+2", "above_valence_edge_in_hse06_ev": 2.03, "below_conduction_edge_in_hse06_ev": 0.67, "above_valence_edge_in_r2scan_ev": 1.29}, {"charges": "+2/+1", "above_valence_edge_in_hse06_ev": 2.46, "below_conduction_edge_in_hse06_ev": 0.25, "above_valence_edge_in_r2scan_ev": 1.71}, {"charges": "+1/0", "above_valence_edge_in_hse06_ev": 3.31, "below_conduction_edge_in_hse06_ev": -0.61, "above_valence_edge_in_r2scan_ev": 2.38, "notes_on_hse06": ["Here it lies above the conduction edge, so charge 0 is at best metastable."]}, {"charges": "0/−1", "above_valence_edge_in_hse06_ev": 2.91, "below_conduction_edge_in_hse06_ev": -0.21, "above_valence_edge_in_r2scan_ev": 2.02, "notes_on_hse06": ["Here it lies above the conduction edge, so charge −1 is at best metastable."]}, {"charges": "+1/−1", "above_valence_edge_in_hse06_ev": 3.11, "below_conduction_edge_in_hse06_ev": -0.41, "above_valence_edge_in_r2scan_ev": 2.2, "notes_on_hse06": ["Here it lies above the conduction edge, so charge −1 is at best metastable."]}], "vertical_levels": [{"from_charge": "+2", "to_charge": "+3", "above_valence_edge_in_hse06_ev": 0.56, "below_conduction_edge_in_hse06_ev": 2.14}, {"from_charge": "+1", "to_charge": "+2", "above_valence_edge_in_hse06_ev": 1.19, "below_conduction_edge_in_hse06_ev": 1.51}, {"from_charge": "0", "to_charge": "+1", "above_valence_edge_in_hse06_ev": 0.69, "below_conduction_edge_in_hse06_ev": 2.01}, {"from_charge": "−1", "to_charge": "0", "above_valence_edge_in_hse06_ev": 1.95, "below_conduction_edge_in_hse06_ev": 0.75}], "u_by_charge_in_hse06_ev": {"+2": 0.42, "+1": 0.86, "0": -0.4}, "states_in_hse06": [{"charge": "+3", "unpaired_electrons": 1, "carriers": "on or beside the defect", "lowest_of_the_charges_tried_at_fermi_levels": "below 2.03 eV", "formation_energy_in_r2scan_ev": -2.1, "correction_included_in_hse06_ev": 0.97, "bonds_of_the_added_Re": "O at 1.74, O at 1.83, O at 1.83, O at 1.86, O at 2.23, O at 2.30 Å", "atoms_with_most_spin": [{"atom": "Re105", "spin": 0.69}], "unpaired_electrons_tried_in_either_method": [1], "starts": {"HSE06": 2, "r²SCAN": 7}, "largest_force_ev_per_angstrom": 0.038, "relaxed_positions_of_atoms_that_moved_over_0.15_angstrom": {"Ga1": [0.13, 7.23, 0.7], "Ga3": [4.82, 1.45, 4.38], "Ga5": [6.89, 1.9, 7.67], "Ga9": [9.2, 0.51, 6.57], "Ga11": [9.58, 8.89, 3.79], "Ga12": [3.2, 7.96, 0.65], "Ga14": [5.38, 2.04, 10.21], "In16": [2.39, 1.79, 6.66], "In17": [7.84, 2.47, 4.74], "In18": [4.81, 3.99, 7.05], "In19": [1.65, 6.54, 3.28], "In20": [4.23, 7.01, 5.89], "In22": [4.66, 4.37, 3.64], "In23": [0.56, 10.4, 8.67], "In25": [7.53, 5.31, 6.09], "In27": [4.23, 9.86, 8.88], "In28": [6.26, 9.65, 5.73], "O31": [5.69, 8.56, 9.61], "O32": [6.45, 5.48, 4.31], "O33": [1.39, 1.34, 2.56], "O35": [9.47, 7.57, 11.23], "O36": [9.95, 7.09, 6.67], "O37": [9.01, 4.31, 4.91], "O39": [5.34, -0.27, 4.24], "O40": [5.62, 6.0, 7.09], "O41": [2.56, 4.57, 2.81], "O44": [9.81, 10.09, 7.57], "O45": [8.77, 7.24, 3.66], "O46": [5.58, 4.51, 1.81], "O47": [3.05, 7.88, 4.28], "O49": [-0.29, 3.33, 3.11], "O50": [3.73, 2.1, 2.93], "O52": [-0.11, 5.95, 2.06], "O54": [0.62, 5.98, 4.96], "O55": [8.07, 5.7, 8.0], "O58": [4.35, 9.08, 6.76], "O59": [8.59, 9.55, 5.24], "O60": [5.89, 3.17, 8.74], "O61": [3.83, 2.72, 0.17], "O62": [7.08, 2.62, 0.36], "O64": [5.73, 8.08, 4.46], "O65": [7.28, 0.73, 6.18], "O66": [0.83, 1.68, 8.37], "O67": [6.84, 3.34, 6.4], "O68": [9.66, 10.17, 2.42], "O69": [3.75, 6.18, 0.42], "O71": [6.04, 0.6, 8.88], "O72": [2.9, 10.3, 2.47], "O73": [1.64, 7.82, 1.59], "O74": [8.24, 1.93, 2.69], "O76": [-0.35, 10.16, 10.52], "O77": [1.16, 8.91, 7.23], "O78": [2.16, 0.62, 10.83], "O79": [2.61, 6.59, 7.17], "O80": [4.38, 2.12, 5.99], "O81": [2.87, 3.56, 7.8], "O82": [0.16, 8.89, 4.2], "O83": [4.58, 8.54, 1.69], "O84": [7.28, 8.72, 7.46], "O85": [6.04, 2.75, 3.71], "O87": [4.98, 0.54, 0.71], "O88": [1.15, 3.72, 0.09], "Zn90": [9.71, 5.44, 3.46], "Zn91": [2.21, 2.75, 9.47], "Zn92": [7.12, 9.9, 9.03], "Zn93": [10.62, 3.36, 5.45], "Zn94": [0.44, 1.14, 0.86], "Zn95": [2.82, 4.47, 0.81], "Zn100": [1.23, 10.39, 3.61], "Zn102": [10.05, 1.28, 3.17], "Zn103": [0.39, 7.75, 5.8], "Re105": [3.39, 0.98, 1.49]}}, {"charge": "+2", "unpaired_electrons": 2, "carriers": "on or beside the defect", "lowest_of_the_charges_tried_at_fermi_levels": "above 2.03 eV and below 2.46 eV", "formation_energy_in_r2scan_ev": -0.81, "correction_included_in_hse06_ev": 0.47, "bonds_of_the_added_Re": "O at 1.83, O at 1.84, O at 1.98, O at 2.04, O at 2.10, O at 2.21 Å", "atoms_with_most_spin": [{"atom": "Re105", "spin": 1.44}, {"atom": "O72", "spin": 0.11, "from_the_added_atom_angstrom": 1.8, "bonds": "Re at 1.83, Zn at 2.01, Ga at 2.17 Å"}, {"atom": "O78", "spin": 0.1, "from_the_added_atom_angstrom": 1.8, "bonds": "Re at 1.84, Zn at 2.01, Zn at 2.10 Å"}], "other_minima": [{"uncorrected_energy_over_this_in_hse06_ev": 0.3, "unpaired_electrons": 0}], "unpaired_electrons_tried_in_either_method": [0, 2], "starts": {"HSE06": 3, "r²SCAN": 14}, "largest_force_ev_per_angstrom": 0.011, "relaxed_positions_of_atoms_that_moved_over_0.15_angstrom": {"Ga3": [4.76, 1.52, 4.34], "Ga9": [9.29, 0.44, 6.55], "In16": [2.32, 1.75, 6.66], "In17": [7.86, 2.38, 4.74], "In22": [4.57, 4.39, 3.59], "In23": [0.42, 10.43, 8.76], "O32": [6.32, 5.62, 4.37], "O33": [1.45, 1.31, 2.51], "O35": [9.45, 7.54, 11.19], "O38": [2.82, 8.72, 9.73], "O44": [9.41, 10.0, 7.92], "O49": [-0.23, 3.26, 3.06], "O50": [3.64, 2.26, 3.02], "O52": [-0.1, 5.97, 1.99], "O59": [9.19, 9.62, 5.35], "O61": [3.73, 2.96, 0.35], "O62": [7.05, 2.67, 0.41], "O65": [7.43, 0.67, 5.98], "O66": [0.69, 1.61, 8.23], "O67": [6.77, 3.27, 6.41], "O68": [9.79, 10.1, 2.47], "O69": [3.77, 6.24, 0.46], "O72": [2.96, 10.34, 2.33], "O74": [8.27, 1.89, 2.68], "O78": [2.07, 0.91, 10.64], "O80": [4.31, 2.08, 6.0], "O83": [4.67, 8.64, 1.62], "O84": [7.24, 8.46, 7.2], "O85": [6.06, 2.78, 3.71], "O87": [4.86, 0.64, 0.28], "O88": [1.06, 3.83, -0.05], "Zn91": [2.16, 2.67, 9.5], "Zn94": [0.41, 1.11, 0.87], "Zn95": [2.66, 4.63, 0.78], "Zn100": [1.39, 10.25, 3.58], "Re105": [3.26, 1.11, 1.46]}}, {"charge": "+1", "unpaired_electrons": 3, "carriers": "on or beside the defect", "lowest_of_the_charges_tried_at_fermi_levels": "above 2.46 eV", "formation_energy_in_r2scan_ev": 0.9, "correction_included_in_hse06_ev": 0.14, "bonds_of_the_added_Re": "O at 1.95, O at 1.96, O at 2.07, O at 2.08, O at 2.10, O at 2.15 Å", "atoms_with_most_spin": [{"atom": "Re105", "spin": 2.25}, {"atom": "O72", "spin": 0.16, "from_the_added_atom_angstrom": 2.0, "bonds": "Zn at 1.92, Re at 1.96, Ga at 1.99 Å"}, {"atom": "O78", "spin": 0.13, "from_the_added_atom_angstrom": 2.0, "bonds": "Re at 1.95, Zn at 2.02, Zn at 2.06, In at 2.15 Å"}], "other_minima": [{"uncorrected_energy_over_this_in_hse06_ev": 0.06, "unpaired_electrons": 3}, {"uncorrected_energy_over_this_in_hse06_ev": 0.45, "unpaired_electrons": 1}], "unpaired_electrons_tried_in_either_method": [1, 3], "starts": {"HSE06": 3, "r²SCAN": 15}, "largest_force_ev_per_angstrom": 0.022, "relaxed_positions_of_atoms_that_moved_over_0.15_angstrom": {"Ga3": [4.75, 1.54, 4.41], "Ga9": [9.28, 0.44, 6.58], "In16": [2.28, 1.76, 6.66], "In17": [7.87, 2.38, 4.74], "In22": [4.54, 4.37, 3.57], "O33": [1.47, 1.38, 2.44], "O35": [9.43, 7.55, 11.18], "O49": [-0.21, 3.28, 3.08], "O50": [3.59, 2.32, 3.21], "O59": [9.23, 9.62, 5.37], "O61": [3.74, 2.99, 0.35], "O65": [7.43, 0.68, 5.97], "O66": [0.68, 1.54, 8.2], "O67": [6.75, 3.28, 6.39], "O68": [9.81, 10.11, 2.48], "O72": [2.94, 10.33, 2.41], "O74": [8.3, 1.91, 2.69], "O78": [2.08, 0.87, 10.52], "O80": [4.32, 2.06, 6.09], "O83": [4.67, 8.66, 1.58], "O85": [6.08, 2.79, 3.71], "O87": [4.88, 0.67, 0.24], "O88": [1.05, 3.85, -0.05], "Zn91": [2.16, 2.67, 9.51], "Zn94": [0.45, 1.11, 0.82], "Zn95": [2.65, 4.68, 0.76], "Zn100": [1.4, 10.24, 3.57], "Re105": [3.28, 1.2, 1.46]}}, {"charge": "0", "unpaired_electrons": 4, "carriers": "on or beside the defect", "formation_energy_in_r2scan_ev": 3.28, "bonds_of_the_added_Re": "O at 1.96, O at 2.02, O at 2.06, O at 2.09, Zn at 3.16 Å", "atoms_with_most_spin": [{"atom": "Re105", "spin": 3.16}, {"atom": "O72", "spin": 0.19, "from_the_added_atom_angstrom": 2.0, "bonds": "Re at 1.96, Zn at 1.98, Ga at 2.03 Å"}, {"atom": "O87", "spin": 0.15, "from_the_added_atom_angstrom": 2.0, "bonds": "Ga at 1.88, Re at 2.02, In at 2.17 Å"}, {"atom": "O61", "spin": 0.12, "from_the_added_atom_angstrom": 2.1, "bonds": "Ga at 1.87, Zn at 2.04, Re at 2.09, Zn at 2.23 Å"}], "other_minima": [{"uncorrected_energy_over_this_in_hse06_ev": 0.06, "unpaired_electrons": 4}, {"uncorrected_energy_over_this_in_hse06_ev": 0.1, "unpaired_electrons": 2}, {"uncorrected_energy_over_this_in_hse06_ev": 0.59, "unpaired_electrons": 0}], "unpaired_electrons_tried_in_either_method": [0, 2, 4], "starts": {"HSE06": 4, "r²SCAN": 17}, "largest_force_ev_per_angstrom": 0.029, "relaxed_positions_of_atoms_that_moved_over_0.15_angstrom": {"Ga3": [3.92, 1.09, 4.62], "In23": [0.31, 10.46, 8.72], "In29": [10.46, 2.41, 8.9], "O34": [2.84, 0.19, 8.09], "O38": [2.81, 8.74, 9.7], "O57": [9.74, 1.56, 5.03], "O61": [3.83, 2.96, 0.36], "O66": [0.09, 1.17, 7.36], "O72": [3.01, 10.49, 2.59], "O78": [1.03, 1.58, 9.72], "O87": [4.82, 0.61, 0.03], "O88": [1.21, 4.22, 0.21], "Zn91": [2.19, 3.13, 9.68], "Zn94": [0.61, 1.15, 0.84], "Zn95": [2.82, 4.83, 1.0], "Zn102": [10.18, 1.33, 3.11], "Re105": [3.68, 1.25, 1.56]}}, {"charge": "−1", "unpaired_electrons": 3, "carriers": "on or beside the defect", "formation_energy_in_r2scan_ev": 5.29, "correction_included_in_hse06_ev": 0.07, "bonds_of_the_added_Re": "O at 2.00, O at 2.03, O at 2.07, O at 2.10, Zn at 2.77 Å", "atoms_with_most_spin": [{"atom": "Re105", "spin": 2.49}, {"atom": "O72", "spin": 0.14, "from_the_added_atom_angstrom": 2.0, "bonds": "Zn at 1.99, Re at 2.00, Ga at 2.02, Ga at 2.28 Å"}, {"atom": "O87", "spin": 0.12, "from_the_added_atom_angstrom": 2.0, "bonds": "Ga at 1.87, Re at 2.03, In at 2.13 Å"}, {"atom": "O61", "spin": 0.1, "from_the_added_atom_angstrom": 2.1, "bonds": "Ga at 1.86, Zn at 2.02, Re at 2.10, Zn at 2.18 Å"}], "other_minima": [{"uncorrected_energy_over_this_in_hse06_ev": 0.69, "unpaired_electrons": 5, "carriers": "some away from the defect"}], "unpaired_electrons_tried_in_either_method": [1, 3, 5], "starts": {"HSE06": 2, "r²SCAN": 20}, "largest_force_ev_per_angstrom": 0.035, "relaxed_positions_of_atoms_that_moved_over_0.15_angstrom": {"Ga6": [9.45, 9.44, 11.36], "Ga9": [9.52, 0.44, 6.5], "In23": [0.29, 10.45, 8.68], "In29": [10.46, 2.42, 8.92], "O38": [2.83, 8.7, 9.68], "O44": [9.26, 9.81, 8.06], "O57": [9.71, 1.57, 5.01], "O66": [0.09, 1.07, 7.26], "O70": [10.22, 1.86, 0.35], "O76": [-0.14, 10.08, 10.7], "O78": [1.0, 1.62, 9.58], "O87": [4.76, 0.62, -0.02], "O88": [1.22, 4.26, 0.14], "Zn91": [2.22, 3.1, 9.67], "Zn94": [0.93, 1.14, 0.83], "Zn95": [2.82, 4.82, 0.98], "Zn102": [10.14, 1.32, 3.08], "Re105": [3.61, 1.29, 1.51]}}]}